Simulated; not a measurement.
{"formula": "Sb", "space_group": "Pm-3m", "property": "phonon-limited electrical resistivity", "method": {"name": "An attempt at harmonic phonons and their coupling to the electrons by linear response in PBEsol, with spin–orbit coupling, and then at the Boltzmann equation, whose result our own script scales to the converged plasma energy", "program": "dft"}, "notes": ["The second relaxation and the linear response have no dispersion forces.", "The second relaxation has no spin–orbit coupling.", "It's in PBEsol since we don't run r²SCAN's linear response with spin–orbit coupling.", "The remaining notes are on the crystal's structure and ground state.", "A measured crystal that otherwise matches it is reported with a distortion to a lower symmetry, which the calculated one lacks.", "A real form can lie above another if it is made at high pressure or temperature. DFT can also misrank two forms, as r²SCAN puts rutile above anatase, and hcp Co above bcc."], "caution": "Some of these results are doubtful; see the notes after them.", "values": {"resistivity_300K_microohm_cm": null}, "structure": {"cell": {"a": 3.072}, "sites": [["Sb", "1a", 0, 0, 0]], "relaxed_in": "r²SCAN+rVV10", "starting_structure": "a calculated one from the Materials Project"}, "measured": ["The measured resistivity is 39 μΩ cm, at 273 K, for the crystal whose published structure has space group R-3m (quoted by Wikipedia).", "A measured resistivity includes scattering by defects, and in a magnet by spins."], "ground_state": {"method": "r²SCAN+rVV10", "program": "dft", "energy_above_hull_meV_per_atom": 46, "magnetic_order": "none"}, "notes_on_the_results": {"notes": ["No value is given. In PBEsol it has an imaginary harmonic phonon, of 12.7i meV at q = (0.5, 0.5, 0.5) in the reciprocal axes of the cell that is given. The crystal may distort, or be held by its atoms' own motion, or the functional may be wrong. Over the three modes of that frequency, Sb has 100% of the atoms' mean square displacement. Of the mean square motion between Sb and its nearest neighbours (Sb), 33% is along the bonds and the rest across them. There were 2 runs, in which the phonons' mesh, the k-points and the Fermi surface's mesh stood for supercells of the following widths. At 15, 46 and 116 Å, some phonons came out imaginary between the calculated wavevectors, and λ was 0.68. At 17, 52 and 139 Å, a calculated phonon was imaginary, at 12.7i meV. The last run that gave numbers is the one at 15, 46 and 116 Å.", "The run's numbers follow all the same. They may be far off.", "The DFT code relaxed the crystal again in PBEsol, where its volume is 1.0% smaller. Linear response gave its harmonic phonons and their coupling to the electrons, with spin–orbit coupling, on a mesh that stands for a supercell 15 Å wide. The electrons' smearing of 0.4 eV, with which the phonons were calculated, can hide a weak charge-density wave. For the sums over the Fermi surface, the phonons and their coupling were interpolated onto a much denser mesh.", "By the Boltzmann equation, phonons give a perfect crystal 8.35 μΩ cm at 300 K.", "Carriers, in PBEsol: a plasma energy of 10.50 eV, 0.49 states per eV per atom at the Fermi level, and a root mean square speed of 1.56 × 10⁶ m/s.", "Scattering: λ = 0.68, and λ_tr = 0.80 with each collision counted by how much it turns the current. Half of λ_tr comes from phonons under 12.4 meV. The lifetime, by Drude's formula, is 5.31 fs.", "In μΩ cm, the resistivity is 1207 λ_tr over the square of the plasma energy in eV, times 0.98 for how fully 300 K excites the phonons, and times 0.97 for the rest: the current favours the states that scatter least, and the bands change within kT of the Fermi level. With only the temperature and the phonons' excitation changed, as in Ziman's formula, it rises by 0.346% per K at 300 K, and falls to 1.66 μΩ cm at 77 K, where that formula errs high. Half of the resistivity at 77 K comes from phonons under 12.3 meV.", "The mean free path, weighted by the current, is 8.91 nm. A square wire 8 nm wide along an edge of the cubic cell would have 12.1 μΩ cm, if its walls scatter every electron diffusely. Wires in other directions may differ: in our two tests on cubic metals, they gave up to 7% more in NiAl, and about twice as much in ReO₃.", "By Drude's formula, the resistivity is scaled from the plasma energy on the Fermi surface's mesh to the converged one. The mean free path isn't scaled, and its change with the mesh isn't given. With an eighth of the points on the mesh for the Fermi surface, the resistivity comes out within 1%, and the wire's differs by under 1%. The full mesh's density of states is within 3% of the converged one. These numbers are from the run at 15, 46 and 116 Å. The phonons were calculated directly at none of the wavevectors that would double the primitive cell, so an instability there could be missed. The usual correction of the interpolated phonons, from a finer mesh of k-points, couldn't be had, so they are interpolated plainly, which can put λ a fifth or more off.", "The remaining notes are on the crystal's structure and ground state.", "Another structure of this formula, a measured one (COD 9009655) in space group R-3m, whose strongest bonds, judged by their lengths, form layers, lies 45 meV per atom below the crystal."], "on_the_method": {"known_error": "In our tests on 16 heavy metals it gave 0.6 to 1.3 times the measured resistivities, and typically 0.85 times. Those runs had passed the checks that this one failed."}}, "run_times": {"this_property": ["PBEsol single point (1 atom, 500 k-points): 3 s on 4 vCPUs (AMD EPYC).", "PBEsol relaxation, 2 runs (1 atom, 4 steps): 6 s (3,456 k-points) and 6 s (6,750 k-points) on 4 vCPUs (AMD EPYC).", "PBEsol+SOC DFPT electron–phonon coupling with its ground state, Boltzmann resistivity and Eliashberg equations (1 atom, 15×15×15 k-mesh, 5×5×5 q-mesh, 38×38×38 fine k- and q-mesh): 3.2 min on 60 vCPUs (Intel Xeon).", "PBEsol+SOC DFPT electron–phonon coupling with its ground state, Boltzmann resistivity and Eliashberg equations, stopped early after an imaginary phonon (1 atom, 3,456 k-points, 128-point q-mesh): 83 s on 60 vCPUs (Intel Xeon).", "Together these used 4.6 vCPU-hours."]}}